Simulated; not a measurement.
{"series": "on hydroxylated hexagonal La₂O₃(0001), with 10.0 OH per nm²: first M(NEtMe)₄ binds at O–H and loses NEtMe as HNEtMe; and in this step H₂O replaces the grafted group's NEtMe with OH, releasing HNEtMe", "what_changes": "the central atom M", "about": "These values are gathered from the members' own records, and the series may have further members that aren't given here. A pair of members is compared in the methods that have both. The methods disagree on it if two put it in opposite orders, each by more than any stated margin, and it's otherwise too close to tell if one is within that margin. Signs are counted likewise. A percentage is null where the mean size is within the margin. Agreement between methods doesn't show that they're right.", "quantities": [{"quantity": "the adsorption energy, in eV", "methods_and_checks": ["Plane-wave PAW DFT on slabs in the DFT code, with no zero-point terms. A learned potential proposed the structures, r²SCAN+rVV10 converged them, and any other method is a single point on those. This sort of step missed our check against measurements. Against 4 measured apparent activation energies, of silanes with silica's OH and of water with Al–CH₃, with zero-point terms added, r²SCAN+rVV10 was off by 0.27 eV on average (31% of their mean size), and too low in 2. On the same structures the error was 0.26 eV (30%) in HSE06-D3(BJ), 0.28 eV (33%) in rev-vdW-DF2, 0.48 eV (56%) in RPBE. Of 5 differences over 0.3 eV between those cases, r²SCAN+rVV10 had the right sign in 3, and was off by 0.45 eV (55%) on average. One reference was measured in supercritical CO₂, and one is our slope through two measured rates. No barrier of a metal precursor, or on a nitride, was checked. As a rough test of energies, one molecule's ligand exchanges in r²SCAN+rVV10 released this share of a whole cycle's measured heat, which includes the film's condensation: 72% for Al₂O₃. RPBE has no dispersion term, so can put a state that dispersion binds, as it does a large adsorbed molecule, far too high. The methods' agreement is therefore also counted without it."], "members": [{"member": "Hf", "note": "Its own record lists a doubt. In its adsorbed state a bond of the surface's own has already changed.", "r²SCAN+rVV10": -0.86, "HSE06-D3(BJ)": -0.84, "rev-vdW-DF2": -0.78, "RPBE": -0.26, "ωB97M-V": -0.75}, {"member": "Zr", "note": "Its own record lists a doubt. In its adsorbed state a bond of the surface's own has already changed. Its path starts with one bond already parted, for which no saddle was located.", "r²SCAN+rVV10": -0.86, "HSE06-D3(BJ)": -0.85, "rev-vdW-DF2": -0.78, "RPBE": -0.25, "ωB97M-V": -0.75}], "agreement": {"margin": 0.03, "all methods but RPBE": {"on_each_member's_sign": {"agree": 2, "disagree": 0}, "on_each_pair's_order": {"agree": 0, "disagree": 0, "too_close_to_tell": 1}}, "all methods": {"on_each_member's_sign": {"agree": 2, "disagree": 0}, "on_each_pair's_order": {"agree": 0, "disagree": 0, "too_close_to_tell": 1}}, "HSE06-D3(BJ) against r²SCAN+rVV10": {"on_each_member's_sign": {"agree": 2, "disagree": 0}, "on_each_pair's_order": {"agree": 0, "disagree": 0, "too_close_to_tell": 1}, "mean_difference": 0.015, "mean_absolute_difference_as_percent_of_the_mean_size": 1.7, "mean_absolute_difference_in_changes_between_members_as_percent_of_their_mean_size": null}, "rev-vdW-DF2 against r²SCAN+rVV10": {"on_each_member's_sign": {"agree": 2, "disagree": 0}, "on_each_pair's_order": {"agree": 0, "disagree": 0, "too_close_to_tell": 1}, "mean_difference": 0.08, "mean_absolute_difference_as_percent_of_the_mean_size": 9.3, "mean_absolute_difference_in_changes_between_members_as_percent_of_their_mean_size": null}, "ωB97M-V against r²SCAN+rVV10": {"on_each_member's_sign": {"agree": 2, "disagree": 0}, "on_each_pair's_order": {"agree": 0, "disagree": 0, "too_close_to_tell": 1}, "mean_difference": 0.11, "mean_absolute_difference_as_percent_of_the_mean_size": 12.8, "mean_absolute_difference_in_changes_between_members_as_percent_of_their_mean_size": null}, "RPBE against r²SCAN+rVV10": {"on_each_member's_sign": {"agree": 2, "disagree": 0}, "on_each_pair's_order": {"agree": 0, "disagree": 0, "too_close_to_tell": 1}, "mean_difference": 0.605, "mean_absolute_difference_as_percent_of_the_mean_size": 70.3, "mean_absolute_difference_in_changes_between_members_as_percent_of_their_mean_size": null}}}, {"quantity": "the reaction energy, in eV", "methods_and_checks": ["Plane-wave PAW DFT on slabs in the DFT code, with no zero-point terms. A learned potential proposed the structures, r²SCAN+rVV10 converged them, and any other method is a single point on those. This sort of step missed our check against measurements. Against 4 measured apparent activation energies, of silanes with silica's OH and of water with Al–CH₃, with zero-point terms added, r²SCAN+rVV10 was off by 0.27 eV on average (31% of their mean size), and too low in 2. On the same structures the error was 0.26 eV (30%) in HSE06-D3(BJ), 0.28 eV (33%) in rev-vdW-DF2, 0.48 eV (56%) in RPBE. Of 5 differences over 0.3 eV between those cases, r²SCAN+rVV10 had the right sign in 3, and was off by 0.45 eV (55%) on average. One reference was measured in supercritical CO₂, and one is our slope through two measured rates. No barrier of a metal precursor, or on a nitride, was checked. As a rough test of energies, one molecule's ligand exchanges in r²SCAN+rVV10 released this share of a whole cycle's measured heat, which includes the film's condensation: 72% for Al₂O₃. RPBE has no dispersion term, so can put a state that dispersion binds, as it does a large adsorbed molecule, far too high. The methods' agreement is therefore also counted without it."], "members": [{"member": "Hf", "note": "Its own record lists a doubt.", "r²SCAN+rVV10": -0.61, "HSE06-D3(BJ)": -0.43, "rev-vdW-DF2": -0.52, "RPBE": -1.15, "ωB97M-V": -0.6}, {"member": "Zr", "note": "Its own record lists a doubt.", "r²SCAN+rVV10": -0.63, "HSE06-D3(BJ)": -0.42, "rev-vdW-DF2": -0.54, "RPBE": -1.14, "ωB97M-V": -0.61}], "agreement": {"margin": 0.03, "all methods but RPBE": {"on_each_member's_sign": {"agree": 2, "disagree": 0}, "on_each_pair's_order": {"agree": 0, "disagree": 0, "too_close_to_tell": 1}}, "all methods": {"on_each_member's_sign": {"agree": 2, "disagree": 0}, "on_each_pair's_order": {"agree": 0, "disagree": 0, "too_close_to_tell": 1}}, "HSE06-D3(BJ) against r²SCAN+rVV10": {"on_each_member's_sign": {"agree": 2, "disagree": 0}, "on_each_pair's_order": {"agree": 0, "disagree": 0, "too_close_to_tell": 1}, "mean_difference": 0.195, "mean_absolute_difference_as_percent_of_the_mean_size": 31.5, "mean_absolute_difference_in_changes_between_members_as_percent_of_their_mean_size": null}, "rev-vdW-DF2 against r²SCAN+rVV10": {"on_each_member's_sign": {"agree": 2, "disagree": 0}, "on_each_pair's_order": {"agree": 0, "disagree": 0, "too_close_to_tell": 1}, "mean_difference": 0.09, "mean_absolute_difference_as_percent_of_the_mean_size": 14.5, "mean_absolute_difference_in_changes_between_members_as_percent_of_their_mean_size": null}, "ωB97M-V against r²SCAN+rVV10": {"on_each_member's_sign": {"agree": 2, "disagree": 0}, "on_each_pair's_order": {"agree": 0, "disagree": 0, "too_close_to_tell": 1}, "mean_difference": 0.015, "mean_absolute_difference_as_percent_of_the_mean_size": 2.4, "mean_absolute_difference_in_changes_between_members_as_percent_of_their_mean_size": null}, "RPBE against r²SCAN+rVV10": {"on_each_member's_sign": {"agree": 2, "disagree": 0}, "on_each_pair's_order": {"agree": 0, "disagree": 0, "too_close_to_tell": 1}, "mean_difference": -0.525, "mean_absolute_difference_as_percent_of_the_mean_size": 84.7, "mean_absolute_difference_in_changes_between_members_as_percent_of_their_mean_size": null}}}]}